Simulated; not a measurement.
{"material": "amorphous Co₈₀B₂₀", "nominal_atomic_percent": {"B": 20, "Co": 80}, "how_its_cells_were_made": "The learned potential PET-OMat-S 1.0 cooled 4 melts of about 100 atoms (starting temperature 2400 to 2700 K) at 66 to 75 K/ps, with its pressure corrected to DFT's, to 45% of their starting temperature, and then to 300 K in a few ps. VASP, in r²SCAN at one k-point, with collinear spin from a ferromagnetic start, then relaxed each glass's atoms and volume at 0 K. So fast a quench leaves more disorder than a real glass has, and the composition may really crystallise or unmix.", "cell": "Number 1 of 4. One cell's values scatter about the glass's.", "atoms_in_the_cell": {"B": 20, "Co": 80}, "structure": {"method": "A learned potential's quench, relaxed in r²SCAN by VASP.", "cubic_cell_side_angstrom": 9.917, "positions_angstrom": {"B": [[8.89, 7.0, 8.66], [7.22, 1.42, 4.61], [6.83, 6.36, 5.22], [0.32, 8.6, 4.88], [8.45, 4.83, 2.5], [6.44, 9.71, 4.41], [5.64, 2.89, 9.56], [3.69, 4.38, 6.46], [7.93, 2.04, 1.4], [9.28, 3.75, 3.76], [0.6, 7.37, 3.49], [9.38, 1.81, 8.25], [1.8, 6.7, 7.33], [3.24, 7.84, 4.83], [7.49, 4.32, 7.28], [3.47, 8.29, 2.12], [2.54, 3.99, 9.43], [5.45, 5.55, 0.84], [1.61, 1.04, 2.8], [8.74, 0.1, 1.18]], "Co": [[5.21, 9.53, 1.1], [4.41, 5.03, 2.63], [6.81, 8.41, 6.06], [0.37, 0.73, 6.86], [5.49, 3.91, 4.26], [2.88, 4.57, 4.56], [6.86, 2.74, 6.17], [8.49, 9.76, 4.93], [0.57, 5.39, 3.21], [1.61, 5.98, 9.34], [7.59, 6.36, 7.14], [8.83, 6.95, 4.92], [3.25, 7.89, 8.19], [9.87, 5.93, 7.14], [9.23, 8.36, 6.82], [9.6, 3.47, 1.74], [4.25, 3.9, 0.58], [5.43, 7.06, 7.43], [2.04, 4.64, 1.57], [7.63, 2.76, 8.75], [5.6, 0.62, 5.97], [4.64, 8.93, 3.72], [2.86, 6.6, 3.25], [4.34, 8.69, 6.23], [5.25, 1.47, 3.76], [6.07, 4.82, 8.87], [3.96, 1.37, 9.76], [9.69, 5.64, 0.84], [3.2, 0.71, 4.79], [7.22, 8.52, 1.33], [1.38, 7.42, 1.55], [3.12, 8.88, 0.27], [5.31, 7.23, 2.15], [8.0, 4.64, 5.23], [1.92, 8.85, 6.26], [1.36, 6.75, 5.24], [9.24, 7.98, 0.48], [9.44, 8.96, 2.9], [1.9, 2.55, 5.93], [9.42, 3.44, 7.14], [0.86, 0.68, 4.64], [3.38, 0.81, 7.25], [1.03, 9.81, 1.19], [7.81, 0.61, 7.2], [3.45, 6.36, 6.28], [2.03, 8.87, 3.52], [8.71, 6.85, 2.52], [9.06, 2.26, 5.08], [3.45, 0.59, 2.23], [5.32, 7.41, 9.67], [7.07, 3.96, 0.99], [9.6, 1.7, 0.25], [5.14, 9.45, 8.47], [8.47, 4.99, 8.92], [5.65, 4.92, 6.38], [5.68, 1.69, 7.96], [5.0, 6.63, 4.55], [1.97, 2.29, 1.03], [3.56, 2.89, 2.85], [0.54, 4.45, 5.32], [1.29, 2.92, 3.54], [3.46, 6.42, 0.83], [9.44, 1.38, 2.78], [1.72, 0.19, 8.85], [1.68, 2.32, 8.29], [6.98, 7.97, 3.68], [6.75, 5.57, 3.14], [7.34, 6.35, 0.56], [4.36, 2.63, 5.78], [7.06, 0.71, 9.87], [1.91, 4.57, 7.32], [7.45, 2.98, 3.25], [5.64, 2.06, 1.57], [7.32, 8.36, 8.62], [7.2, 0.47, 2.68], [3.86, 5.55, 8.51], [0.47, 3.85, 9.43], [9.21, 9.75, 8.92], [0.84, 7.97, 8.6], [3.94, 3.23, 8.12]]}}, "density": {"method": "The volume that VASP's r²SCAN gave after the learned potential's quench.", "known_error": "Against 31 measured amorphous metals it was 3% high on average, and its root-mean-square error in a change was 9%.", "g_per_cm3": 8.4}}